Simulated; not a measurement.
{"formula": "ScNi2P2", "space_group": "P4/nmm", "property": "electric field gradients and quadrupole couplings", "method": {"name": "r²SCAN", "program": "our DFT code", "known_error": "In our tests on 74 crystals, 83 quadrupole couplings of various elements lay typically 10% from the measured ones, and within 25% four times in five, though small ones can be far off."}, "notes": ["The gradients are for atoms at rest. Vzz is the tensor's principal value of largest size. A coupling is the size of eQVzz/h, for the isotope's tabulated quadrupole moment Q (Stone, IAEA, INDC(NDS)-0833, 2021). A site's number counts its element's sites in the structure's order."], "caution": "Some of these results are doubtful; see the notes after them.", "structure": {"origin_choice": 2, "cell": {"a": 3.847, "c": 8.944}, "sites": [["Sc", "2c", 0.25, 0.25, 0.2504], ["Ni", "2a", 0.75, 0.25, 0], ["Ni", "2c", 0.25, 0.25, 0.6231], ["P", "2b", 0.75, 0.25, 0.5], ["P", "2c", 0.25, 0.25, 0.8672]], "relaxed_in": "r²SCAN", "starting_structure": "a calculated one from the Alexandria database"}, "values": {"sites": {"Sc": {"Vzz_1e21_V_per_m2": 0.52, "asymmetry": 0.0, "Vzz_axis": "along c", "isotope": "45Sc", "quadrupole_coupling_size_MHz": 2.74, "highest_NQR_line_MHz": 0.587}, "Ni1": {"Vzz_1e21_V_per_m2": 0.41, "asymmetry": 0.0, "isotope": "61Ni", "quadrupole_coupling_size_MHz": 1.6, "highest_NQR_line_MHz": 0.8}, "Ni2": {"Vzz_1e21_V_per_m2": 0.11, "asymmetry": 0.0, "isotope": "61Ni", "quadrupole_coupling_size_MHz": 0.438, "highest_NQR_line_MHz": 0.219}, "P1": {"Vzz_1e21_V_per_m2": -5.08, "asymmetry": 0.0}, "P2": {"Vzz_1e21_V_per_m2": -0.67, "asymmetry": 0.0}}}, "ground_state": {"method": "r²SCAN", "program": "our DFT code", "energy_above_hull_meV_per_atom": 80, "magnetic_order": "none"}, "notes_on_the_results": {"notes": ["The gradient at Ni1 and Ni2 is less sure than the known error says. In our repeats of gradients over 0.3 × 10²¹ V/m² that passed our other checks, our DFT code's and VASP's sizes differed by over a quarter at 17 of 48 sites of Ni and 12 of 44 of Ir, against 4% of all others.", "At Ni1, Ni2, P1 and P2, a coarser mesh of k-points may change the gradient by up to a quarter, or by 0.04 × 10²¹ V/m² where it is small.", "The remaining notes are on the crystal's structure and ground state.", "Another structure of this formula, one built by analogy with a form of YNi₂P₂, in space group I4/mmm, lies 74 meV per atom below the crystal."]}, "run_times": {"this_property": ["Our DFT code, r²SCAN single point with electric field gradients (10 atoms, 2,904 k-points): 15 s on 16 vCPUs (Intel Xeon).", "Our DFT code, r²SCAN single point with electric field gradients (10 atoms, 1,440 k-points): 45 s on 4 vCPUs (Intel Xeon).", "Together these used 7.0 vCPU-minutes."]}}